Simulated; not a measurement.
{"formula": "Y5Co2O12", "space_group": "P1", "property": "orbital make-up of the electronic states", "method": {"name": "r²SCAN+U (U = 2.3 eV on Co), with Löwdin's projections of the states", "program": "our DFT code", "known_error": "In our tests on eleven compounds of Cr to Ni, VASP's U, which acts on other orbitals than our DFT code's, gave the d states 1 to 9 points more of the valence edge, in one made the lowest empty state another band's, and moved the d states' centre up by up to 0.4 eV and the anion's p down by up to 0.6 in the five where those were compared, while another choice of orbitals often changes a share by 10 to 60% of itself."}, "notes": ["Our DFT code projects the states on free atoms' orbitals, made orthogonal by Löwdin's method, and our own script averages over energy, so counts and shares are approximate.", "A shell's centre is the mean energy of the middle 80% of its filled states, over all its element's atoms, and its marks are the means around their 10% and 90% points. Its count includes its share of the bonds, so a formally empty shell has one too.", "What a shell has below the lowest energy that is counted, as in the 2s bands of N, O and F, is left out, so its count can be short.", "Energies are from the valence-band top, and states are counted down to −12 eV. A shell may have gaps between its marks, so its centre is a mean and needn't be a level. Weight in a distant band can pull a mark far out, and the centre too.", "The U lowers the filled states of the shell that it acts on and raises the empty ones, so these figures depend on its size.", "The shares of the highest filled and the lowest empty state are means over any states that are degenerate with them. Those within 0.3 eV can differ, since a flatter band nearby can outweigh that state.", "The rest of the states lies in shells that aren't named, such as most elements' outer s, or in no orbital, as between the atoms. Most metals' empty p shells aren't projected on, so their neighbours' counts and shares take in part of that weight.", "The d shell of Y is wide enough to take in part of the neighbours' states, so its weight in the filled states can be too high.", "The remaining notes are on the crystal's structure and ground state.", "In our tests on oxides, the gap in r²SCAN with a U missed measured ones by 0.5 eV on average, and was about as often too wide as too narrow.", "r²SCAN+U can choose the wrong magnetic order, or give one to a crystal that really has none.", "With a U, an order of the d orbitals can distort a crystal far more than it really does."], "caution": "The crystal's structure or ground state is in some doubt; see the notes after the results.", "structure": {"cell": {"a": 5.716, "b": 6.695, "c": 7.147, "alpha": 105.46, "beta": 90.1, "gamma": 115.22}, "sites": [["Y", "1a", 0, 0, 0], ["Y", "1a", 0.0016, 0.9947, 0.4781], ["Y", "1a", 0.3071, 0.6119, 0.1426], ["Y", "1a", 0.6125, 0.2241, 0.2872], ["Y", "1a", 0.617, 0.227, 0.809], ["Co", "1a", 0.0725, 0.611, 0.6441], ["Co", "1a", 0.5601, 0.6114, 0.6429], ["O", "1a", 0.2084, 0.9223, 0.7202], ["O", "1a", 0.2103, 0.9157, 0.2185], ["O", "1a", 0.3107, 0.6131, 0.8162], ["O", "1a", 0.3143, 0.6094, 0.4739], ["O", "1a", 0.404, 0.3051, 0.065], ["O", "1a", 0.4091, 0.2916, 0.566], ["O", "1a", 0.7107, 0.918, 0.2212], ["O", "1a", 0.7282, 0.9311, 0.7217], ["O", "1a", 0.8115, 0.6118, 0.8172], ["O", "1a", 0.8155, 0.611, 0.4668], ["O", "1a", 0.8972, 0.3001, 0.5657], ["O", "1a", 0.9067, 0.308, 0.0683]], "relaxed_in": "r²SCAN+U (U = 2.3 eV on Co)", "starting_structure": "a guess, made by putting other elements into another crystal's structure, and relaxing or resizing it with learned potentials"}, "values": {"filled_shells": {"Y 4d": {"electrons_per_atom": 1.1, "centre_eV": -2.33, "lower_mark_eV": -4.4, "upper_mark_eV": -0.9}, "Co 3d": {"electrons_per_atom": 6.8, "centre_eV": -4.03, "lower_mark_eV": -6.2, "upper_mark_eV": -1.2}, "O 2p": {"electrons_per_atom": 4.9, "centre_eV": -2.07, "lower_mark_eV": -4.7, "upper_mark_eV": -0.5}}, "shares_within_0.3_eV_of_the_valence_band_top_percent": {"O 2p": 85, "Co 3d": 11, "Y 4d": 2, "the rest": 2}, "shares_within_0.3_eV_of_the_conduction_band_bottom_percent": {"Co 3d": 54, "O 2p": 42, "Y 4d": 3, "the rest": 2}, "shares_of_the_highest_filled_state_percent": {"O 2p": 79, "Co 3d": 18, "Y 4d": 1, "the rest": 2}, "shares_of_the_lowest_empty_state_percent": {"Co 3d": 57, "O 2p": 38, "Y 4d": 3, "the rest": 2}}, "ground_state": {"method": "r²SCAN+U", "program": "our DFT code", "energy_above_hull_meV_per_atom": 22, "magnetic_order": "antiferromagnetic"}, "notes_on_the_results": {"notes": ["The remaining notes are on the crystal's structure and ground state.", "The crystal's structure is within 0.1 Å of space group C2.", "The crystal's relaxation began in space group C2/m with 19 atoms in the primitive cell, and didn't keep that symmetry.", "The electrons with a U may settle in several states, and this is the lowest that a search found in this cell."]}, "run_times": {"this_property": ["Our DFT code, r²SCAN+U single point with density of states (38 atoms, 80 k-points, 441-point k-mesh for the density of states, spin-polarised): 14 min on 16 vCPUs (AMD EPYC)."]}}